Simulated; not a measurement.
{"property": "adsorption energy", "adsorbate": "benzaldehyde", "adsorbate_name": "benzaldehyde", "adsorbate_formula": "C7H6O", "surface": "bare TiN(100)", "series": ["Adsorption of aldehydes and ketones on bare TiN(100), changing the groups on the carbonyl", "Adsorption of substituted benzenes on bare TiN(100), changing the substituent", "Adsorption of benzaldehyde on the metals, nitrides and oxides that meet in selective deposition, changing the surface"], "definition": "The energy of the slab with one adsorbate, less those of the relaxed clean slab and the free adsorbate, so that a negative one means binding. It has no zero-point, thermal or spin–orbit term.", "method": "Plane-wave PAW DFT, with a dipole correction and Gaussian smearing of 0.2 eV, extrapolated to none. r²SCAN+rVV10 relaxed the slabs at a cutoff of 570 eV with a shifted 2×2 mesh, and their energies are single points with a Γ-centred 3×3 mesh. rev-vdW-DF2 and vdW-DF2 each relaxed the lowest structure and its references again, with no search of its own (so a looser form may be lower in it) and with the slab scaled to its own lattice, at 510 eV (570 for vdW-DF2). The free adsorbate is in a box, at Γ with 0.01 eV of smearing, relaxed from a conformer that the learned potential OrbMol chose. The DFT code's cutoffs are the middle of a smooth edge, and its single points have its search for lower electronic states. The slab's runs have no spin.", "slab": "The slab was cut from the bulk crystal, with 4 atomic layers. The lowest 2 are held at the bulk's places. Its cell has 52 Ti and 52 N, and one adsorbate on one side, which is 0.86 per nm².", "search": "The learned potential PET-MAD with D3 and another learned potential proposed poses from 240 starts and 64 further moves. DFT took a few steps in 10 trials, and went on to relax 3. The search was for the whole molecule, and didn't look for its reactions, whose products may lie much lower. Starts were put in contact, so a barrier may lie between the gas and a structure here.", "known_errors": "Against 5 measured energies of small molecules on RuO₂, IrO₂ and TiN, r²SCAN+rVV10 failed our check. It missed them by 0.47 eV on average (41% of their mean), mostly binding too strongly. The other methods' errors in the energies were 31% in rev-vdW-DF2, 17% in vdW-DF2 and 36% in RPBE. Against the RPA on its own structures, on Cu, Ru, Mo and TiN, r²SCAN+rVV10 bound molecules more strongly by 0.42 eV on average (44%, in 38 cases), and atoms and radicals by 0.45 eV (12%, in 17). rev-vdW-DF2 did so by 21% and 13%. In 70 random cases, two searches that were at least as thorough as this one differed by over 0.05 eV in five (by up to 1.2 eV, or about 50%), and in a sixth only one of them found a minimum with the molecule whole. So a lower structure is missed in a few per cent or more. In 25 cases, 1.3 to 2 times the area moved the energy by 0.02 eV on average (1%), and 0.19 at most. On ten metallic faces two more held layers moved CO's and O's energies by 0.06 eV on average (2%), and by 0.13 at most. ", "adsorption_energy_eV": {"r²SCAN+rVV10": -2.34, "rev-vdW-DF2": -1.87, "vdW-DF2": -1.45}, "agreement": "The 3 functionals agree on the sign. They span 0.89 eV, or 38% of r²SCAN+rVV10's value.", "log10_of_the_desorption_rate_per_s": {"about": "Only an estimate, which takes the binding energy for the barrier. Its prefactor of 1e16 per second is assumed, and could be off by two or three powers of ten. Each 0.1 eV of error in the energy is about another, and r²SCAN+rVV10 mostly binds too strongly, so the true rate is probably higher, and may lie outside the range. A reaction may come first.", "150 °C": {"r²SCAN+rVV10": -12, "range_over_the_functionals": [-12, -1]}, "300 °C": {"r²SCAN+rVV10": -5, "range_over_the_functionals": [-5, 3]}}, "in_r²SCAN+rVV10": {"geometry": {"about": "A bond here is a distance within 0.4 Å of the sum of two covalent radii, or 0.3 Å with H.", "binding": "Its O is bonded to 1 Ti of the surface; 4 of its C are each bonded to 1 Ti of the surface.", "bonds_to_the_surface": {"adsorbate O (which had bonds to 1 C) to surface Ti (which had 5 N among its neighbours)": {"ang": [1.95], "bond_index_ICOBI": [0.7]}, "adsorbate C (which had bonds to 1 C, 1 H and 1 O) to surface Ti (which had 5 N among its neighbours)": {"ang": [2.54], "bond_index_ICOBI": [0.21]}, "adsorbate C (which had bonds to 3 C) to surface Ti (which had 5 N among its neighbours)": {"ang": [2.6], "bond_index_ICOBI": [0.12]}, "adsorbate C (which had bonds to 2 C and 1 H) to surface Ti (which had 5 N among its neighbours)": {"ang": [2.62, 2.68], "bond_index_ICOBI": [0.15, 0.18]}}, "height_of_its_lowest_O_over_the_outermost_N_and_Ti_ang": 2.08, "its_most_changed_bonds_free_and_adsorbed_ang": {"C–O": [[1.209, 1.34]], "C–C": [[1.473, 1.398], [1.397, 1.456], [1.395, 1.453], [1.39, 1.426]], "C–H": [[1.113, 1.095], [1.083, 1.087], [1.083, 1.086], [1.083, 1.085]]}, "largest_move_in_the_slab_but_for_H_ang": {"Ti": 0.3}, "shortest_distance_to_its_periodic_images_ang": 4.61}, "parts_of_the_energy_eV": {"straining_the_slab": 1.17, "straining_the_adsorbate": 1.0, "between_its_periodic_images_without_the_slab": -0.03, "joining_the_two_in_those_shapes": -4.48}, "rVV10's_term_within_the_whole_eV": -0.67, "bader_charges_e": {"net_on_the_adsorbate's_atoms": -1.15, "at_its_closest_bonds_before_and_after": {"adsorbate O (which had bonds to 1 C)": [-1.16, -1.2], "adsorbate C (which had bonds to 1 C, 1 H and 1 O)": [1.07, 0.53], "adsorbate C (which had bonds to 3 C)": [-0.03, -0.09], "adsorbate C (which had bonds to 2 C and 1 H)": [0.0, -0.13]}}, "dipole_of_the_free_adsorbate_debye": 3.53, "work_function_clean_and_covered_eV": [2.78, 3.35], "d_band_centre_of_the_clean_site_from_the_fermi_level_eV": {"Ti": 0.83}, "other_relaxed_structures": [{"binding": "Its O is bonded to 1 Ti of the surface; 1 of its C is bonded to 1 N of the surface; 1 of its H is bonded to 1 Ti of the surface; 1 of its C is bonded to 1 Ti of the surface.", "closest_bonds": ["adsorbate O (which had bonds to 1 C) to surface Ti (which had 5 N among its neighbours), 1.96 Å", "adsorbate C (which had bonds to 1 C, 1 H and 1 O) to surface N (which had bonds to 5 Ti), 1.52 Å"], "energy_from_the_same_zero_eV": -1.44}], "structure": {"about": "In Å, from the slab's nearest atom, with z along the outward normal.", "cell_ang": [[10.77, 0.0, 0.0], [0.0, 10.77, 0.0], [0.0, 0.0, 27.0]], "adsorbate": ["O -0.55 0.26 1.86", "C -1.49 1.18 2.09", "C -2.86 1.00 2.27", "C -3.56 -0.28 2.26", "C -4.94 -0.34 2.35", "C -5.75 0.82 2.36", "C -5.08 2.06 2.56", "C -3.71 2.15 2.52", "H -1.11 2.19 2.31", "H -2.97 -1.19 2.37", "H -5.41 -1.31 2.45", "H -6.80 0.73 2.62", "H -5.66 2.95 2.79", "H -3.23 3.11 2.71"], "nearest_atoms_of_the_slab": ["Ti 0.00 0.00 0.00", "Ti -2.46 1.66 -0.21", "Ti -4.09 -0.83 -0.24", "N -0.34 2.10 -0.25", "Ti -6.54 0.83 -0.20", "N -2.04 -0.44 -0.28", "N -6.18 -1.26 -0.18", "N -4.51 1.24 -0.28", "N -2.84 3.74 -0.16", "Ti -4.91 3.30 -0.27", "N -3.68 -2.91 -0.15", "N -6.99 2.90 -0.15", "N 0.45 -2.07 -0.14", "Ti -1.61 -2.50 -0.31", "Ti -0.77 4.15 -0.31", "N 2.11 0.41 -0.14", "Ti -5.75 -3.32 -0.30", "N -5.33 5.39 -0.15", "Ti 1.72 2.48 -0.30"]}}, "as_the_other_functionals_relaxed_it": {"rev-vdW-DF2": {"lattice_longer_by_percent": 0.1, "bond_from_its_O_to_Ti_ang": 1.97}, "vdW-DF2": {"lattice_longer_by_percent": 2.5, "binding": "Its O is bonded to 1 Ti of the surface; 1 of its C is bonded to 1 Ti of the surface.", "bond_from_its_O_to_Ti_ang": 1.89}}, "orbital_levels_from_the_vacuum_eV": {"about": "An empty level within 1.2 eV of the vacuum is left out.", "r²SCAN+rVV10": {"free_adsorbate": {"highest_filled": -6.21, "lowest_empty": -2.72}}}, "runs_below": "They are those on the slab with its adsorbate, and any that ran out of memory. The references' had like inputs, and are left out with their warnings. The first steps were stopped after six on purpose, which the DFT code can call a failure.", "run_times": ["relaxations with a learned potential, and not DFT (118 atoms): 30 s on one shared H100.", "search for poses with the learned potential PET-MAD-S 1.6.0 and D3 (118 atoms): 1,452 s on 16 vCPUs (AMD EPYC).", "r²SCAN+rVV10 first steps from several poses in the DFT code, 3 runs (118 atoms): 536 to 1,109 s each on 8 vCPUs (AMD EPYC).", "r²SCAN+rVV10 relaxation, 3 runs (118 atoms): 120 to 720 s each on 8 vCPUs (AMD EPYC).", "r²SCAN+rVV10 single point, 2 runs (118 atoms): 334 to 510 s each on 16 vCPUs (AMD EPYC).", "run in the DFT code that needed more memory: 362 s on 8 vCPUs (AMD EPYC).", "rev-vdW-DF2 relaxation (118 atoms): 231 s on 8 vCPUs (AMD EPYC).", "rev-vdW-DF2 single point (118 atoms): 82 s on 16 vCPUs (AMD EPYC).", "vdW-DF2 relaxation (118 atoms): 1,287 s on 8 vCPUs (AMD EPYC).", "vdW-DF2 single point (118 atoms): 118 s on 16 vCPUs (AMD EPYC)."]}